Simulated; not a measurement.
{"formula": "SnS2", "space_group": "R-3m", "property": "Seebeck coefficient against doping and temperature", "of": {"carriers": "electrons"}, "method": {"name": "Boltzmann equation at a constant relaxation time, on r²SCAN's bands with spin–orbit coupling and without rVV10", "program": "The DFT code and BoltzTraP2 26.3.1", "known_error": "In our only tests with gaps over 1 eV in r²SCAN, on three oxides and TiCoSb, whose gaps reach 2.2 eV, it fell short of all 14 measured coefficients, typically by a third."}, "notes": ["BoltzTraP2 interpolated the bands from 545 k-points that symmetry leaves distinct, and misses further points near the edges by about 1 meV.", "Each mass is that of one parabolic band with as many electrons and the same conductivity or Seebeck coefficient.", "The values without an axis are for grains of all orientations side by side.", "While one sign of carrier conducts, the coefficient depends on how the relaxation time changes with energy, and not on its length. The second set of values has scattering in proportion to the density of states, which in doped crystals missed measurements by more, nearly always falling short, and sometimes had the wrong sign.", "The highest power factor is sought among the dopings of 10¹⁷ to 10²¹ per cm³ that give the coefficient the carriers' own sign, and leave the Fermi level within 0.5 eV of the gap.", "Doping only moves the Fermi level in the static crystal's bands, which is crude at 10²¹ per cm³. Phonon drag and polarons are left out, and whether the crystal can be so doped or so heated isn't calculated.", "The remaining notes are on the crystal's structure and ground state.", "A crystal with this formula and space group has been made, but this one began from another, predicted structure, and needn't have the same arrangement of atoms.", "The gap in r²SCAN+rVV10 is typically 20 to 30% too narrow, by our tests."], "caution": "Some of these results are doubtful; see the notes after them.", "structure": {"cell": {"a": 3.651, "c": 20.068}, "sites": [["Sn", "3a", 0, 0, 0], ["S", "6c", 0, 0, 0.4065]], "relaxed_in": "r²SCAN+rVV10", "starting_structure": "a calculated one from the Open Quantum Materials Database"}, "values": {"net_doping_per_cm3": [1e+18, 1e+19, 1e+20, 1e+21], "seebeck_coefficient_microvolt_per_K": {"300 K": [-546, -349, -165, -49], "600 K": [-638, -440, -247, -89], "900 K": [-691, -492, -297, -120]}, "seebeck_coefficient_with_scattering_by_density_of_states_microvolt_per_K": {"300 K": [-496, -301, -125, -27], "600 K": [-586, -388, -198, -61], "900 K": [-640, -442, -249, -91]}, "seebeck_coefficient_by_axis_microvolt_per_K": {"a": {"300 K": [-546, -349, -165, -51], "600 K": [-640, -442, -249, -92], "900 K": [-693, -495, -300, -123]}, "c": {"300 K": [-544, -346, -160, -18], "600 K": [-617, -419, -223, -44], "900 K": [-654, -455, -258, -68]}}, "conductivity_over_relaxation_time_1e18_per_ohm_m_s": {"300 K": [0.054, 0.54, 5.3, 49], "600 K": [0.052, 0.52, 5.1, 47], "900 K": [0.05, 0.5, 4.9, 46]}, "conductivity_over_relaxation_time_by_axis_1e18_per_ohm_m_s": {"a": {"300 K": [0.074, 0.74, 7.3, 69], "600 K": [0.072, 0.72, 7.2, 68], "900 K": [0.07, 0.7, 6.9, 66]}, "c": {"300 K": [0.013, 0.13, 1.3, 8.3], "600 K": [0.012, 0.12, 1.1, 7.3], "900 K": [0.0097, 0.097, 0.94, 6.4]}}, "undoped_seebeck_coefficient_microvolt_per_K": {"900 K": -452}, "undoped_seebeck_coefficient_with_scattering_by_density_of_states_microvolt_per_K": {"900 K": -977}, "undoped_seebeck_coefficient_by_axis_microvolt_per_K": {"a": {"900 K": -557}, "c": {"900 K": 339}}, "undoped_conductivity_over_relaxation_time_1e18_per_ohm_m_s": {"900 K": 0.00054}, "undoped_conductivity_over_relaxation_time_by_axis_1e18_per_ohm_m_s": {"a": {"900 K": 0.00071}, "c": {"900 K": 0.00019}}, "undoped_carriers_of_each_sign_per_cm3": {"900 K": 7900000000000000.0}, "fermi_level_above_the_conduction_band_bottom_eV": {"300 K": [-0.1, -0.04, 0.04, 0.22], "600 K": [-0.25, -0.13, 0.0, 0.21], "900 K": [-0.43, -0.25, -0.06, 0.2]}, "conductivity_mass_in_electron_masses": {"300 K": [0.52, 0.52, 0.53, 0.58], "600 K": [0.54, 0.54, 0.55, 0.59], "900 K": [0.57, 0.57, 0.57, 0.61]}, "seebeck_mass_in_electron_masses": {"300 K": [1.5, 1.5, 1.5, 1.6], "600 K": [1.5, 1.5, 1.5, 1.6], "900 K": [1.5, 1.5, 1.5, 1.5]}, "highest_power_factor_over_relaxation_time_1e10_W_per_m_K2_s": {"300 K": 15, "600 K": 42, "900 K": 70}, "doping_at_that_power_factor_per_cm3": {"300 K": 2e+20, "600 K": 5e+20, "900 K": 7e+20}, "seebeck_coefficient_at_that_power_factor_microvolt_per_K": {"300 K": -133, "600 K": -134, "900 K": -150}, "gap_of_these_bands_eV": 1.81}, "ground_state": {"method": "r²SCAN+rVV10", "program": "dft", "energy_above_hull_meV_per_atom": 26, "magnetic_order": "none"}, "notes_on_the_results": {"notes": ["The bands have a gap of 1.81 eV, against a gap of 1.80 eV without spin–orbit coupling.", "Within 0.3 eV of their bottom, the conduction bands have minima at the zone-boundary point k = (0.5, 0, 0.5) (3 valleys). Here k is in the reciprocal axes of the conventional cell. Valleys with a barrier of under 15 meV between them count as one.", "The undoped values hang on the gap, and the coefficient above all on the assumption that electrons and holes have the same relaxation time. At 900 K they hold only for a perfect crystal, since a real one's defects can outnumber so few carriers. At 900 K the coefficient can be tens of μV/K off, since the sums count no state over 18 kT from the Fermi level. At 300 and 600 K the gap is too wide for the sums to give them.", "The remaining notes are on the crystal's structure and ground state.", "The crystal lies 26 meV per atom above another structure of this formula, a measured one (COD 7038079) in space group P-3m1."]}, "run_times": {"this_property": ["r²SCAN single point, 2 runs (3 atoms): 5 s (196 k-points) and 6 s (500 k-points) on 4 vCPUs (AMD EPYC).", "r²SCAN single point with band energies, 4 runs (3 atoms, 196 k-points): from 5 s (bands at 96 k-points) to 6 s (bands at 24 k-points) on 4 vCPUs (AMD EPYC), summing to 22 s.", "r²SCAN+SOC single point with band energies (3 atoms, 196 k-points, bands at 58 k-points): 9 s on 4 vCPUs (Intel Xeon).", "r²SCAN+SOC single point with band energies, 2 runs (3 atoms, 196 k-points): 5 s (bands at 260 k-points) and 8 s (bands at 267 k-points) on 16 vCPUs.", "BoltzTraP2, band interpolation and Boltzmann transport (3 atoms, 6 bands, 545 irreducible k-points): 8 s on 4 vCPUs (AMD EPYC).", "BoltzTraP2, band interpolation and search for valleys (3 atoms, 6 bands, 545 irreducible k-points): 7 s on 4 vCPUs (AMD EPYC).", "Together these used 7.3 vCPU-minutes."]}}